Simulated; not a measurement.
{"formula": "C13H11N3O", "space_group": "P-1", "property": "band gap under pressure", "method": {"name": "r²SCAN+rVV10, from cells of slightly less and more volume with the shape and atoms relaxed, at 0 K", "program": "dft", "known_error": "In our tests of r²SCAN on nine mostly stiff crystals without moments, the gap's dE/d ln V was on average 1.0 eV from the measured one and its dE/dP 7 meV per GPa, though a soft crystal's error per GPa can be many times that."}, "notes": ["Its molecules, chains or layers are only weakly bound to one another, so the modulus, and any slope per GPa, is rough.", "The remaining notes are on the crystal's structure and ground state.", "In a crystal of molecules, the gap in r²SCAN+rVV10 was typically 35 to 45% narrower than by G₀W₀ in our tests."], "caution": "Some of these results are doubtful; see the notes after them.", "values": {"gap_slope_with_pressure_meV_per_GPa": -57.8, "gap_slope_with_log_volume_eV": 0.68, "least_direct_gap_slope_with_log_volume_eV": 0.65, "hydrostatic_bulk_modulus_GPa": 11.7}, "structure": {"cell": {"a": 6.581, "b": 6.687, "c": 13.063, "alpha": 81.61, "beta": 84.72, "gamma": 66.98}, "sites": [["C", "2i", -0.0029, 0.3927, 0.3571], ["C", "2i", 0.0115, 0.1206, 0.1928], ["C", "2i", 0.0617, 0.2242, 0.009], ["C", "2i", 0.1145, 0.0203, 0.2937], ["C", "2i", 0.1124, 0.1489, 0.3699], ["C", "2i", 0.1479, 0.1251, 0.1049], ["C", "2i", 0.1725, 0.671, 1.0019], ["C", "2i", 0.2009, 0.2342, 0.9212], ["C", "2i", 0.2156, 0.7885, 0.8186], ["C", "2i", 0.2297, 0.7949, 0.311], ["C", "2i", 0.2287, 0.0393, 0.4588], ["C", "2i", 0.3354, 0.7034, 0.4035], ["C", "2i", 0.3807, 0.8005, 0.735], ["H", "2i", 0.0238, 0.4645, 0.279], ["H", "2i", 0.0554, 0.4638, 0.4124], ["H", "2i", 0.1817, 0.5569, 0.6298], ["H", "2i", 0.2371, 0.6942, 0.2517], ["H", "2i", 0.2354, 0.1337, 0.5187], ["H", "2i", 0.3257, 0.0494, 0.1123], ["H", "2i", 0.3319, 0.7909, 0.659], ["H", "2i", 0.3959, 0.959, 0.7318], ["H", "2i", 0.4231, 0.5273, 0.4198], ["H", "2i", 0.4656, 0.6049, 0.9175], ["H", "2i", 0.4573, 0.3272, 0.2486], ["O", "2i", 0.2651, 0.5658, 0.0829], ["N", "2i", 0.2956, 0.6927, 0.9128], ["N", "2i", 0.3173, 0.2435, 0.85], ["N", "2i", 0.3367, 0.8232, 0.4766]], "relaxed_in": "r²SCAN+rVV10", "starting_structure": "a measured one from the Crystallography Open Database"}, "ground_state": {"method": "r²SCAN+rVV10", "program": "dft", "energy_above_hull_meV_per_atom": 202, "band_gap_eV": 2.82, "magnetic_order": "none"}, "notes_on_the_results": {"notes": ["With 2% less and more volume (steps of 0.02 in ln V), and the shape and atoms relaxed, the pressure changes by +0.25 and −0.22 GPa, which is a bulk modulus of 11.7 GPa. Each 1% of volume changes a by 0.38%, b by 0.54% and c by 0.20%, and the angles too.", "The r²SCAN+rVV10 gap changes by −13 meV when squeezed and by +14 meV when stretched, so dE/d ln V is 0.68 eV and dE/dP is −57.8 meV per GPa.", "The least direct gap changes by −13 meV when squeezed and by +13 meV when stretched, so its dE/d ln V is 0.65 eV and its dE/dP is −55.1 meV per GPa.", "A slope of under 1 eV in the volume is within the method's error, so even its sign is unsure."]}, "run_times": {"this_property": ["r²SCAN+rVV10 relaxation in a fixed cell, 11 runs (56 atoms, 90 k-points): from 39 s (1 step) to 3.5 min (10 steps) on 16 vCPUs (Intel Xeon), summing to 25 min.", "r²SCAN+rVV10 single point with band energies, 3 runs (56 atoms, bands at 63 k-points): from 20 s (24 k-points) to 29 s (18 k-points) on 16 vCPUs (Intel Xeon), summing to 78 s.", "Together these used 6.9 vCPU-hours."]}}